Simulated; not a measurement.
{"formula": "RbSrI2Cl", "space_group": "P4/mmm", "property": "spin–orbit splittings at the band edges", "method": {"name": "r²SCAN with spin–orbit coupling", "program": "dft", "known_error": "In our tests on 11 semiconductors with no atom heavier than tellurium, r²SCAN's split-off energies were typically 5% under the measured ones (in Carrier and Wei, arXiv:cond-mat/0403409), while its gaps are usually too narrow, and its spin splittings have had only one test against measurement (Sakano et al., arXiv:1205.3005)."}, "notes": ["The bands, and so the gap, were made self-consistent with spin–orbit coupling, with no atom moved.", "The crystal has an inversion, which with time reversal keeps every level twofold, so no band's spins are split.", "The remaining notes are on the crystal's structure and ground state.", "The gap of a halide in r²SCAN+rVV10 is typically 25 to 35% too narrow, by our tests.", "With spin–orbit coupling a gap in r²SCAN+rVV10 is usually too narrow, so it needn't be nearer the real one than the gap without."], "structure": {"cell": {"a": 6.407, "c": 5.533}, "sites": [["Rb", "1a", 0, 0, 0], ["Sr", "1d", 0.5, 0.5, 0.5], ["I", "2e", 0, 0.5, 0.5], ["Cl", "1c", 0.5, 0.5, 0]], "relaxed_in": "r²SCAN+rVV10", "starting_structure": "a calculated one from the Alexandria database"}, "values": {"r²SCAN_gap_without_the_coupling_eV": 4.26, "r²SCAN_gap_with_the_coupling_eV": 4.1, "valence_top_at": "A", "conduction_bottom_at": "Γ", "valence_spin_splitting_meV": 0, "valence_spin_splitting_coefficient_α_eV_Å": 0, "conduction_spin_splitting_meV": 0, "conduction_spin_splitting_coefficient_α_eV_Å": 0}, "ground_state": {"method": "r²SCAN+rVV10", "program": "dft", "energy_above_hull_meV_per_atom": 114, "magnetic_order": "none"}, "notes_on_the_results": {"notes": ["Without the coupling, neither edge is a threefold level that lies clear of the other bands, so no split-off energy is given."]}, "run_times": {"this_property": ["r²SCAN single point, 2 runs (5 atoms): 5 s (36 k-points) and 9 s (160 k-points) on 4 vCPUs (Intel Xeon).", "r²SCAN single point with band energies, 2 runs (5 atoms, 36 k-points): 4 s (bands at 6 k-points) and 8 s (bands at 55 k-points) on 4 vCPUs (Intel Xeon).", "r²SCAN+SOC single point with band energies (5 atoms, 36 k-points, with a search for the band edges over many further k-points): 6 s on 16 vCPUs (Intel Xeon).", "Together these used 3.3 vCPU-minutes."]}}